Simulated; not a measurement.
{"formula": "ZnCN2", "space_group": "I-42d", "property": "core-level binding energy in X-ray photoemission", "of": {"line": "N 1s"}, "method": {"name": "HSE06 without the valence electrons' spin–orbit coupling, with a core electron taken out of one atom in a supercell of 48 atoms, and the valence electrons relaxed (ΔSCF)", "program": "dft", "known_error": "In our tests without moments, this calculation in HSE06 missed 25 measured lines of B to Ti by 0.45 eV on average, mostly on the low side."}, "notes": ["The hole leaves the supercell charged. The DFT code adds 0.72 eV for its periodic images, with the electrons' permittivity of 2.9 to 4.6 that it gives in r²SCAN.", "Counted from the valence band's top, an energy tells as much of that top as of the atom's charge, and a spectrum that is counted from the Fermi level would lie higher.", "The energies are the calculation's own, with no measured line to set their scale. In the supercell, the DFT code's search for a lower state of the electrons was off. Satellites, vibrations and surfaces are left out.", "The remaining notes are on the crystal's structure and ground state.", "The gap in r²SCAN is typically 20 to 30% too narrow, by our tests."], "caution": "The crystal's structure or ground state is in some doubt; see the notes after the results.", "values": {"binding_energy_from_the_valence_band_top_eV": 395.84, "counted_from": "the valence band's top"}, "structure": {"cell": {"a": 8.786, "c": 5.411}, "sites": [["Zn", "8d", 0.0464, 0.25, 0.125], ["C", "8d", 0.5685, 0.25, 0.125], ["N", "16e", 0.0723, 0.6912, 0.4202]], "relaxed_in": "r²SCAN", "starting_structure": "a measured one from the Crystallography Open Database"}, "ground_state": {"method": "r²SCAN", "program": "dft", "energy_above_hull_meV_per_atom": 0, "magnetic_order": "none"}, "notes_on_the_results": {"notes": ["The same calculation in plain r²SCAN gives 396.95 eV. Part of that difference is the core's own, and alike in all of the element's crystals.", "The energies include +0.08 eV, by which a finer search of the k-points moves their zero in the ground state's own functional.", "The remaining notes are on the crystal's structure and ground state.", "Learned potentials relaxed some other structures of this formula and put them higher, and DFT didn't calculate them, so one may still be lower."]}, "run_times": {"this_property": ["HSE06 single point (16 atoms, 3×3×3 k-mesh): 11 s on 16 vCPUs (AMD EPYC).", "r²SCAN DFPT permittivity and Born charges with their ground state (16 atoms, 45 k-points, 45-point k-mesh for the density and further k-points of its own for the field's response): 8 s on 16 vCPUs (AMD EPYC).", "pydefect, image-charge correction: 1 s on 4 vCPUs (AMD EPYC).", "HSE06 ΔSCF core-level binding energy from a ground state and a spin-polarised core-hole run (48 atoms, 9 k-points): 7.6 min on 16 vCPUs (AMD EPYC).", "r²SCAN single point (16 atoms, 3×3×3 k-mesh): 6 s on 4 vCPUs (AMD EPYC).", "r²SCAN ΔSCF core-level binding energy from a ground state and a spin-polarised core-hole run (48 atoms, 9 k-points): 50 s on 16 vCPUs (AMD EPYC).", "Together these used 2.3 vCPU-hours."]}}